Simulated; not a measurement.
{"formula": "Ba2LaMoO6", "space_group": "C2/m", "property": "refractive index and optical absorption", "method": {"name": "r²SCAN+U by independent particles, moved to HSE06's gap, without excitons, local fields, phonons or spin–orbit coupling", "program": "dft", "known_error": "We have no test on magnets, and in our tests on 54 other crystals with direct gaps over 1.2 eV, it missed the refractive index measured below the gap by 3% on average."}, "notes": ["In a magnet one shift for all transitions is crude, and those within an ion's own shell, which colour many such crystals, are missing. r²SCAN+U misplaces the f levels of La, so the transitions from or to them are unreliable.", "The onsets share the error of HSE06's gap. In our one test on a magnet of a 4d or 5d metal HSE06's gap was about 2 eV wider than the measured one, and in 44 magnetic insulators of 3d metals it missed by 0.7 eV on average.", "The remaining notes are on the crystal's structure and ground state.", "The gap in r²SCAN+U may be too narrow, but a U on Mo or W can also open a gap in a crystal that is really a metal.", "r²SCAN+U can choose the wrong magnetic order, or give one to a crystal that really has none.", "A U can give moments to a compound with one d electron that really has none, as it does the metal SrVO₃, and VO₂, whose ions really pair.", "With a U, an order of the d orbitals can distort a crystal far more than it really does."], "caution": "Some of these results are doubtful; see the notes after them.", "structure": {"cell": {"a": 10.435, "b": 6.107, "c": 6.168, "beta": 125.54}, "sites": [["Ba", "4i", 0.2471, 0, 0.7376], ["La", "2a", 0, 0, 0], ["Mo", "2d", 0, 0.5, 0.5], ["O", "4i", 0.2807, 0, 0.2126], ["O", "8j", 0.0385, 0.2666, 0.3105]], "relaxed_in": "r²SCAN+U (U = 2.7 eV on Mo)", "starting_structure": "a guess, made by putting other elements into another crystal's structure, and relaxing or resizing it with learned potentials"}, "values": {"refractive_index_at_long_wavelengths": 2.19, "electronic_permittivity": 4.78, "refractive_index_at_589_nm": 2.27, "refractive_index_at_589_nm_by_polarisation": {"at 26° from a": 2.24, "at 19° from b": 2.26, "at 54° from c": 2.32}, "birefringence_at_long_wavelengths": 0.063, "birefringence_at_589_nm": 0.077, "abbe_number": null, "onset_of_direct_absorption_at_1_per_μm_eV": 3.11, "onset_above_band_gap_eV": 1.71, "onset_of_direct_absorption_at_10_per_μm_eV": 3.16, "direct_absorption_at_589_nm_per_μm": 0.22, "efficiency_of_an_ideal_solar_cell_0.5_μm_thick_by_direct_absorption_percent": 5.7}, "ground_state": {"method": "r²SCAN+U", "program": "dft", "energy_above_hull_meV_per_atom": 16, "magnetic_order": "antiferromagnetic"}, "notes_on_the_results": {"notes": ["Every transition is moved up by 0.33 eV, which makes the least direct gap 1.45 eV, as in HSE06. The band gap in HSE06 is 1.40 eV, and without phonons nothing is absorbed between the two.", "The transition across r²SCAN+U's least direct gap is forbidden or nearly so: its Kane energy 2|p|²/m is under 0.01 eV. The first transition at that point whose mean Kane energy is 1 eV or more lies 2.75 eV higher.", "Direct absorption that is under 1 per μm, but can still matter in a thick piece, begins at the least direct gap of 1.45 eV.", "Some polarisation reaches 1 per μm at 3.10 eV, and at 3.61 eV all of them do, a spread of 0.51 eV. The first polarisation lies at 35° from b and the last at 36° from a, 39° apart. In between, the strongest absorption falls back to 1.9 per μm, at 3.38 eV.", "Up to 8 eV, the mean ε₂, smoothed by 0.1 eV, has peaks of 1.1 at 3.2 eV, 4.5 at 5.1 eV and 6.4 at 7.0 eV.", "Light of 589 nm lies above the direct gap, so the index there is the real part of a complex one, which we haven't tested and which can change fast with the wavelength. The mean index rises by 0.0824 from 656 to 486 nm, for an Abbe number of 15.4, which doesn't count, since the crystal absorbs at or near those wavelengths.", "Sunlight (AM1.5G) offers 33.0 mA/cm² above the band gap of 1.40 eV, of which a film 500 nm thick on a mirror, with no reflection at its front, absorbs 5.9. With only the radiative loss of a perfect absorber with that gap, a film's efficiency would be 5.7%.", "HSE06 can hold up moments and open a false gap in a compound of a 4d or 5d metal that is really a metal, as many ruthenates and molybdates are.", "The remaining notes are on the crystal's structure and ground state.", "The crystal's relaxation began in space group Fm-3m with 10 atoms in the primitive cell, and didn't keep that symmetry."]}, "run_times": {"this_property": ["HSE06 single point with band energies, 2 runs (20 atoms, 24 k-points, bands at 7 k-points, spin-polarised): 66 to 76 s each on 16 vCPUs (Intel Xeon).", "PBEsol+U single point, 2 runs (20 atoms, 8 k-points, spin-polarised): 17 to 20 s each on 4 vCPUs (Intel Xeon).", "PBEsol+U search for the lowest filling of the orbitals (20 atoms, 8 k-points, spin-polarised, light settings): 2.7 min on 4 vCPUs (Intel Xeon).", "r²SCAN+U single point with independent-particle optics (20 atoms, 108 k-points, 201 bands, k·p interpolation between the k-points, spin-polarised): 3.3 min on 16 vCPUs (Intel Xeon).", "r²SCAN+U single point with independent-particle optics (20 atoms, 108 k-points, 1 k-point for the optics, 81 empty bands, spin-polarised): 92 s on 16 vCPUs (Intel Xeon).", "Together these used 2.1 vCPU-hours."]}}